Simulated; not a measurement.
{"formula": "Ca2Pt4Ge3P", "space_group": "P-4m2", "property": "orbital make-up of the electronic states", "method": {"name": "r²SCAN, with Löwdin's projections of the states", "program": "our DFT code", "known_error": "In our tests on 61 crystals, our DFT code and VASP agreed within 0.05 eV on a centre and 1 point on a share nine times in ten, but another choice of orbitals often changes a share by 10 to 60% of itself, and typically moves a centre by 0.1 eV, or by 0.3 for an early metal's d and 0.7 for a metal's p."}, "notes": ["Our DFT code projects the states on free atoms' orbitals, made orthogonal by Löwdin's method, and our own script averages over energy, so counts and shares are approximate.", "A shell's centre is the mean energy of the middle 80% of its filled states, over all its element's atoms, and its marks are the means around their 10% and 90% points. Its count includes its share of the bonds, so a formally empty shell has one too.", "Energies are from the Fermi level, and states are counted down to −12 eV, or −17 for Ge 4s, Ge 4p and P 3p. A shell may have gaps between its marks, so its centre is a mean and needn't be a level. Weight in a distant band can pull a mark far out, and the centre too.", "Densities of states are of both spins, and are converged to about 5%, except beside narrow peaks and in dips. Those at the Fermi level are averaged over about 0.1 eV, so beside a steep edge they take in its tail.", "The rest of the states lies in shells that aren't named, such as most elements' outer s, or in no orbital, as between the atoms. Most metals' empty p shells aren't projected on, so their neighbours' counts and shares take in part of that weight.", "The empty d shell of Ca is projected on for the shares, and not for the counts.", "The d shell of Ca is wide enough to take in part of the neighbours' states, so its weight at the Fermi level can be too high.", "These states are calculated without spin–orbit coupling, which would split Pt 5d."], "structure": {"cell": {"a": 4.369, "c": 9.733}, "sites": [["Ca", "2g", 0, 0.5, 0.2583], ["Pt", "1a", 0, 0, 0], ["Pt", "1b", 0.5, 0.5, 0], ["Pt", "2g", 0, 0.5, 0.6162], ["Ge", "1c", 0.5, 0.5, 0.5], ["Ge", "2g", 0, 0.5, 0.8712], ["P", "1d", 0, 0, 0.5]], "relaxed_in": "r²SCAN", "starting_structure": "a calculated one from the Alexandria database"}, "values": {"filled_shells": {"Pt 5d": {"electrons_per_atom": 9.0, "centre_eV": -4.05, "lower_mark_eV": -6.1, "upper_mark_eV": -2.0}, "Ge 4s": {"electrons_per_atom": 1.5, "centre_eV": -9.28, "lower_mark_eV": -11.0, "upper_mark_eV": -2.3}, "Ge 4p": {"electrons_per_atom": 3.0, "centre_eV": -4.0, "lower_mark_eV": -6.6, "upper_mark_eV": -0.6}, "P 3p": {"electrons_per_atom": 3.8, "centre_eV": -4.57, "lower_mark_eV": -7.5, "upper_mark_eV": -1.0}}, "states_at_the_fermi_level_per_eV_per_atom": 0.43, "mean_states_per_eV_per_atom_in_ranges_from_the_fermi_level": {"−1.5 to 0 eV": 0.42, "−0.3 to 0 eV": 0.42, "0 to 0.3 eV": 0.4, "0 to 1.5 eV": 0.36}, "shares_at_the_fermi_level_percent": {"Ge 4p": 33, "Pt 5d": 32, "Ca 3d": 15, "P 3p": 5, "Ge 4s": 5, "the rest": 11}, "states_at_the_fermi_level_per_eV_per_atom_of_its_element": {"Ca 3d": 0.32, "Pt 5d": 0.34, "Ge 4s": 0.068, "Ge 4p": 0.47, "P 3p": 0.23}}, "ground_state": {"method": "r²SCAN", "program": "our DFT code", "energy_above_hull_meV_per_atom": 70, "magnetic_order": "none"}, "notes_on_the_results": {"notes": ["Within 1.5 eV of the Fermi level the density of states, per eV and atom and averaged over about 0.1 eV, is highest (0.54) at +0.50 eV. Within 1.5 eV of the Fermi level it is lowest (0.24) at +1.40 eV."]}, "run_times": {"this_property": ["Our DFT code, r²SCAN single point with density of states, 2 runs (10 atoms, 256 k-points, 1,575-point k-mesh for the density of states): 28 s each on 16 vCPUs (AMD EPYC).", "Of these, the runs added for the analysis of the shells (methods run: r²SCAN) used 7.5 vCPU-minutes.", "Of these, the runs added for the analysis of the Fermi level (methods run: r²SCAN) used 7.5 vCPU-minutes.", "A calculation may also rest on runs that weren't added for it."]}}